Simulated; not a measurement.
{"formula": "CaZnGe2O6", "space_group": "C2/c", "property": "point defect", "of": {"defect": "Sb on Ge's site"}, "method": {"name": "r²SCAN supercell at one k-point, searched from several starting structures in PBEsol, relaxed in VASP, given its energies by single points in our DFT code, corrected for its size, and set against HSE06's band edges", "program": "VASP 6.6.1 for the supercells' structures, with our DFT code for their energies, our DFT code for the band edges and the permittivity, and pydefect 0.10.1 for the correction", "known_error": "Twenty donors' levels were 0.15 eV from measured ones on average, but the seven deeper than 0.1 eV were 0.4 off and the worst 1.4; formation energies were 0.5 eV off for Schottky and Frenkel pairs, nearly all in halides, and a like calculation of neutral oxygen vacancies was 0.8 eV off. All those tests but the oxygen vacancies' had VASP's energies for the supercells, and not our DFT code's. The cells weren't relaxed again in our DFT code, which would usually change the energies only slightly. A capture's relaxation and emission peak are more sensitive to that."}, "notes": ["Charges from +1 to −1 were calculated, in a supercell of 80 atoms whose images lie 10.2 Å apart. There, at one mean-value k-point, away from Γ, VASP relaxed twelve defect structures with PBEsol, and then, with r²SCAN, the best at each charge that the defect held. A relaxation stops, often at its first step in the second functional, once it is predicted to gain under 4 meV more in the first or 8 meV in the second, and that gain is counted. One that runs out of steps may have up to 50 meV left. The size correction (after Kumagai and Oba) uses a static permittivity of 9.9 to 10.4 by axis.", "The remaining notes are on the crystal's structure and ground state.", "The gap in r²SCAN is typically 20 to 30% too narrow, by our tests."], "caution": "Some of these results are doubtful; see the notes after them.", "structure": {"cell": {"a": 10.173, "b": 8.958, "c": 5.434, "beta": 105.26}, "sites": [["Ca", "4e", 0, 0.1956, 0.25], ["Zn", "4e", 0, 0.5916, 0.25], ["Ge", "8f", 0.2157, 0.0986, 0.7732], ["O", "8f", 0.1085, 0.4076, 0.1343], ["O", "8f", 0.1372, 0.2631, 0.6564], ["O", "8f", 0.1413, 0.0294, 0.0153]], "relaxed_in": "r²SCAN", "starting_structure": "a measured one from the Crystallography Open Database"}, "values": {"host_band_gap_eV": 4.5, "stable_charges": [1, -1], "further_charges_may_be_stable": true, "transition_levels": [{"charges": "+1/-1", "above_valence_band_eV": 3.47, "below_conduction_band_eV": 1.04}], "formation_energy_with_fermi_level_at_valence_band_top_eV": {"+1": -1.29, "0": 2.2, "-1": 5.64}, "formation_energy_with_fermi_level_in_mid_gap_eV": 0.96, "growth_for_these_energies": {"favours_the_defect": "most", "chemical_potentials_from_elements_at_0_K_eV": {"Sb": 0.0, "Ge": -0.88}, "in_equilibrium_with": ["the phases into which the crystal would decompose, in its place", "elemental Sb", "solid CaGe₂O₅ from the Materials Project", "solid CaGeO₃ from the Materials Project", "solid Ca₂Sb₂O₇ from the Materials Project"]}, "capture_of_a_carrier": {"charge_before": -1, "captures": "hole", "zero_phonon_line_eV": 3.45, "relaxation_energy_eV": 1.24, "mean_phonon_energy_meV": 53, "huang_rhys_factor": null, "classical_barrier_to_nonradiative_capture_eV": null, "emission_peak_if_radiative_eV": 2.21, "emission_width_at_300_K_eV": 0.68}}, "ground_state": {"method": "r²SCAN", "program": "our DFT code", "energy_above_hull_meV_per_atom": 10, "magnetic_order": "none"}, "notes_on_the_results": {"notes": ["Aligned by the mean electrostatic potential, HSE06's valence-band top lies 0.88 eV below r²SCAN's, and its conduction-band bottom 0.34 eV above r²SCAN's, whose gap is 3.28 eV with the supercell's settings. Unless it is said below, a deep level stays put while those edges move, so its depth changes by that edge's shift.", "The formation energies and levels are from single points in our DFT code with r²SCAN, at the same k-point, on the structures that VASP relaxed: the perfect cell's and the defect's at charges of +1, 0 and −1. The elements' energies are our DFT code's too, as the chemical potentials are. The structures, the spins, the orbitals that decide which states count and the relaxation that follows a capture are VASP's. So are r²SCAN's own gap and band edges above, and the energy by which the perfect crystal traps a carrier, which therefore compares only roughly with the energies here.", "The level (+1/−1) takes more than one electron at once, but there the charge 0 lies 0.02 eV higher, so near that a negative U isn't shown.", "At a charge of +1, it has 5 O at 1.86 to 2.11 Å, where Ge had 4 O at 1.72 to 1.81 Å, and lies 0.4 Å off the site, and one O atom has moved 0.8 Å towards the defect's site. At a charge of −1, it has 4 O at 1.96 to 2.18 Å, where Ge had 4 O at 1.72 to 1.81 Å, and lies 0.6 Å off the site.", "These energies put the crystal 10 meV per atom above its competing phases of other formulas, which is within the functional's error, so it is taken as level with them, which narrows the chemical potentials' range or fixes them.", "At a charge of −1 the defect can capture a hole from the valence-band top, which frees 3.45 eV. The atoms then move, by 4.3 amu^½ Å in mass-weighted distance, and give 1.24 eV to phonons, so the emission peaks at 2.21 eV. Of that relaxation, 0.35 eV is the correction for the cell's size, mostly for the ions' polarisation beyond it. The motion and its forces are only those within the cell. By the forces that set off that motion, the phonons' mean energy is 53 meV. That makes the band 0.60 eV wide at half its height in the cold, and 0.68 eV at 300 K. The classical barrier to capture and the Huang–Rhys factor are too sensitive to the small forces that were left on the initial structure to be given. Any error in HSE06's gap passes into these energies. This capture is at the level (0/−1), 3.45 eV above the valence-band top and 1.06 eV below the conduction-band bottom. That isn't among the levels above, since the state at a charge of 0 misses being stable by 0.02 eV where it comes nearest. In that state, with one unpaired electron and 82% of the atoms' spin on three O and one Sb, it has 4 O at 1.92 to 2.01 Å, where Ge had 4 O at 1.72 to 1.81 Å, and lies 0.3 Å off the site. Stiff modes rule the phonons' mean energy, so a Huang–Rhys factor made from it would be a lower bound. The hole is taken from its band's edge, though by this method it first traps itself in this crystal, by 0.47 eV, which would lower the zero-phonon line by as much. In our tests in GaN, this method's emission peaks were 0.15 to 0.9 eV too low.", "O₂ is taken as no richer than at 1000 K and 1 bar, and all else is at 0 K. With the Fermi level less than 1.29 eV above the valence-band top its energy is below zero, so it would form until it had pushed the Fermi level back.", "Only the nearest neighbours are listed, so longer bonds may be left out. HSE06 often makes so wide a gap too narrow, by a few tenths of an eV or, in the widest, by over 2 eV, so levels may lie further from one edge or both than is given, and one just inside the true gap may be missed. The edges' error also passes into the formation energies of charged states, and of those with a shallow or localised carrier."]}, "run_times": {"this_property": ["Our DFT code, r²SCAN single point, 5 runs: from 20 s (20 atoms, 45 k-points) to 64 s (80 atoms, 1 k-point, charged cell) on 4 vCPUs (Intel Xeon), summing to 3.6 min.", "Our DFT code, HSE06 single point with band energies (20 atoms, 30 k-points, bands at 1 k-point): 74 s on 16 vCPUs (Intel Xeon).", "Our DFT code, r²SCAN single point with band energies (20 atoms, 90 k-points, bands at 4 k-points): 11 s on 4 vCPUs (AMD EPYC).", "Our DFT code, r²SCAN DFPT Γ-point phonons, permittivity and Born charges with their ground state (20 atoms, 45 k-points, further k-points of its own for the field's response): 44 s on 16 vCPUs (AMD EPYC).", "pydefect, finite-size charge corrections, 11 runs: 2 to 3 s each on 4 vCPUs (AMD EPYC), summing to 26 s.", "Its runs, timed or not, include those on the perfect crystal, and any on an element, but not those behind its hull of competing phases."]}}